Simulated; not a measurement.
{"formula": "Rb2HgO2", "space_group": "I4/mmm", "property": "orbital make-up of the electronic states", "method": {"name": "r²SCAN, with Löwdin's projections of the states", "program": "our DFT code", "known_error": "In our tests on 61 crystals, our DFT code and VASP agreed within 0.05 eV on a centre and 1 point on a share nine times in ten, but another choice of orbitals often changes a share by 10 to 60% of itself, and typically moves a centre by 0.1 eV, or by 0.3 for an early metal's d and 0.7 for a metal's p."}, "notes": ["Our DFT code projects the states on free atoms' orbitals, made orthogonal by Löwdin's method, and our own script averages over energy, so counts and shares are approximate.", "A shell's centre is the mean energy of the middle 80% of its filled states, over all its element's atoms, and its marks are the means around their 10% and 90% points. Its count includes its share of the bonds, so a formally empty shell has one too.", "What a shell has below the lowest energy that is counted, as in the 2s bands of N, O and F, is left out, so its count can be short.", "Energies are from the valence-band top, and states are counted down to −12 eV, or −17 for Rb 4p and Hg 5d. A shell may have gaps between its marks, so its centre is a mean and needn't be a level. Weight in a distant band can pull a mark far out, and the centre too.", "The shares of the highest filled and the lowest empty state are means over any states that are degenerate with them. Those within 0.3 eV can differ, since a flatter band nearby can outweigh that state.", "These states are calculated without spin–orbit coupling, which would split Hg 5d and Rb 4p.", "The remaining notes are on the crystal's structure and ground state.", "The gap in r²SCAN is typically 20 to 30% too narrow, by our tests."], "caution": "Some of these results are doubtful; see the notes after them.", "structure": {"cell": {"a": 4.135, "c": 14.246}, "sites": [["Rb", "4e", 0, 0, 0.3328], ["Hg", "2a", 0, 0, 0], ["O", "4e", 0, 0, 0.1381]], "relaxed_in": "r²SCAN", "starting_structure": "a measured one from the Crystallography Open Database"}, "values": {"filled_shells": {"Rb 4p": {"electrons_per_atom": 6.0, "centre_eV": -9.94, "lower_mark_eV": -10.3, "upper_mark_eV": -9.7}, "Hg 5d": {"electrons_per_atom": 9.6, "centre_eV": -6.41, "lower_mark_eV": -6.7, "upper_mark_eV": -5.6}, "O 2p": {"electrons_per_atom": 5.2, "centre_eV": -1.2, "lower_mark_eV": -4.2, "upper_mark_eV": -0.2}}, "shares_within_0.3_eV_of_the_valence_band_top_percent": {"O 2p": 90, "Hg 5d": 7, "the rest": 4}, "shares_within_0.3_eV_of_the_conduction_band_bottom_percent": {"O 2p": 19, "Hg 5d": 4, "the rest": 77}, "shares_of_the_highest_filled_state_percent": {"O 2p": 91, "Hg 5d": 6, "the rest": 2}, "shares_of_the_lowest_empty_state_percent": {"O 2p": 15, "Hg 5d": 1, "the rest": 84}}, "ground_state": {"method": "r²SCAN", "program": "our DFT code", "energy_above_hull_meV_per_atom": 0, "magnetic_order": "none"}, "notes_on_the_results": {"notes": ["The highest energy at which Rb 4p holds most of the states is −9.63 eV, and the next band begins 2.80 eV above that.", "The rest of the states lies in shells that aren't named, such as most elements' outer s, or in no orbital, as between the atoms. At the conduction-band bottom it is so large that the named shells are a poor description. Most metals' empty p shells aren't projected on, so their neighbours' counts and shares take in part of that weight."]}, "run_times": {"this_property": ["Our DFT code, r²SCAN single point with density of states (5 atoms, 7×7×7 k-mesh, 14×14×14 k-mesh for the density of states): 16 s on 4 vCPUs (AMD EPYC)."]}}